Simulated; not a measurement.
{"formula": "Sr2GdCu2RuO8", "space_group": "P4/mbm", "property": "magnetic ground state among collinear orders", "method": {"name": "r²SCAN", "program": "dft", "known_error": "On compounds whose moments are Gd's in our tests, it told rightly whether a magnet has a net moment or is an antiferromagnet in 74 of 88, and gave a net moment to 14 of the 68 antiferromagnets. Its competing phases and elements may have used one too. Put on one zero, their energies agreed within 0.13 meV per atom in nine of ten, but about one magnetic run in fifty ended in another state."}, "notes": ["The moments are spins alone, and a site's is that within a sphere whose radius is about 0.4 of its atom's shortest bond. That holds only a third to three quarters of a 4d or 5d ion's spin.", "A label such as O1 counts that element's sites, in the structure's order.", "r²SCAN binds monovalent Cu in oxides too weakly against divalent Cu and the metal, by about 0.1 eV for each Cu atom in our test against measurement. So it makes Cu₂O unstable against CuO and Cu, though the real one is stable.", "Without a U, r²SCAN can turn an insulating oxide or halide with moments into a metal.", "r²SCAN can give a metal moments that are too large, or that the real one lacks, and can choose the wrong order."], "caution": "Some of these results are doubtful; see the notes after them.", "structure": {"cell": {"a": 5.413, "c": 11.578}, "sites": [["Sr", "4f", 0, 0.5, 0.1917], ["Gd", "2c", 0, 0.5, 0.5], ["Cu", "4e", 0, 0, 0.3577], ["Ru", "2a", 0, 0, 0], ["O", "4e", 0, 0, 0.1667], ["O", "4g", 0.1848, 0.6848, 0], ["O", "8k", 0.2506, 0.7506, 0.3719]], "relaxed_in": "r²SCAN", "starting_structure": "a calculated one from the Materials Project"}, "values": {"magnetic_order": "ferrimagnetic", "kind_of_order_is_decided_in_this_method": false, "net_moment_μB_per_formula_unit": 2.88, "magnetisation_T": 0.2, "site_moments_μB": {"Gd": [6.89, -6.89], "Cu": [0.46, -0.46], "Ru": 1.48, "O1": 0.19, "O2": 0.2}, "spin_polarisation_at_fermi_level_percent": -14, "list_of_orders": [{"order": "the ground state's order (spins opposed in none of the Ru–Ru pairs at 3.83 Å, all of the Gd–Gd pairs at 3.83 Å and half of the Gd–Ru pairs at 6.39 Å)", "energy_meV_per_magnetic_atom": -45}, {"order": "parallel spins on Gd and Ru with Cu opposed", "energy_meV_per_magnetic_atom": -44}, {"order": "Gd opposed to Ru (spins opposed in none of the Ru–Ru pairs at 3.83 Å, none of the Gd–Gd pairs at 3.83 Å and all of the Gd–Ru pairs at 6.39 Å)", "energy_meV_per_magnetic_atom": -44}, {"order": "spins opposed in all of the Ru–Ru pairs at 3.83 Å, all of the Gd–Gd pairs at 3.83 Å and half of the Gd–Ru pairs at 6.39 Å", "energy_meV_per_magnetic_atom": -36}, {"order": "parallel spins (0.1 μB on Cu)", "energy_meV_per_magnetic_atom": 0}, {"order": "Gd opposed to Ru (spins opposed in none of the Ru–Ru pairs at 3.83 Å, none of the Gd–Gd pairs at 3.83 Å and all of the Gd–Ru pairs at 6.39 Å) (no moment on Cu)", "energy_meV_per_magnetic_atom": 0.5}]}, "measured": ["The measured magnetic order of its Ru atoms is antiferromagnetic, with canted moments, by neutron diffraction and magnetisation, at low temperature (quoted by Boris et al., arXiv:cond-mat/0012510, 2000).", "A real order can be non-collinear, or repeat over a longer distance than any of the few arrangements that are calculated.", "Measured on RuSr2GdCu2O8 (P4/mmm): ordered moment 1.18 μB (for Ru, approximate; moment direction disputed, neutron powder diffraction)."], "ground_state": {"method": "r²SCAN", "program": "dft", "energy_above_hull_meV_per_atom": 6}, "notes_on_the_results": {"notes": ["By their coarse meshes of k-points, the list's energies can be several meV off.", "The polarisation is averaged over about 0.1 eV, and is negative since it favours the minority spin.", "Learned potentials relaxed some other structures of this formula and put them higher, and DFT didn't calculate them, so one may still be lower.", "The magnetic order is undecided, since the lowest states are too close to rank with confidence. One of them has a net moment of 9.9 μB per formula unit, and the values are for another. Gd spins are opposed in all of the Gd–Gd pairs at 3.83 Å and in none at 5.41 Å. The pairs of Cu and Ru spins that O bridges at over 140° are Cu–O–Cu at 3.83 Å (170°), all opposed; Ru–O–Ru at 3.83 Å (151°), all parallel; and Cu–O–Ru at 4.14 Å (180°), half opposed.", "This is the lowest state found from 51 collinear starts. The list's distances and energies, per Gd or Ru atom, are from rougher runs with fewer k-points, on the structure relaxed from parallel spins. With the two compared states relaxed and with the full k-points, this state lies 0.6 meV per Gd or Ru atom below the state whose large Gd and Ru spins are parallel. The list leaves out further states, from −37 up.", "It isn't a half-metal: the majority spin has a gap of 0.32 eV, but the Fermi level lies 0.11 eV below it.", "The ground state leaves out spin–orbit coupling, which is strong on Ru, and can change or remove the moments, and with them the order and any gap."]}}